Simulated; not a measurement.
{"formula": "La2Y3Mg", "space_group": "P-1", "property": "plasma frequency and Fermi velocity", "method": {"name": "r²SCAN", "program": "The DFT code and BoltzTraP2 26.3.1", "known_error": "In our tests on 28 metals, its plasma frequencies missed the measured ones by 13% in the median and were mostly too high, most of all in the magnets Fe and FeSn, at 1.7 and 2.6 times the measured."}, "notes": ["BoltzTraP2 interpolated the bands from 2129 irreducible k-points. The sums over the Fermi surface are at 300 K, without spin–orbit coupling. The plasma frequency is Drude's, unscreened. All electrons are taken to have one mean free path λ, which isn't calculated. Correlations that make electrons heavier are left out."], "structure": {"cell": {"a": 6.81, "b": 6.868, "c": 8.777, "alpha": 82.82, "beta": 79.78, "gamma": 79.88}, "sites": [["La", "2i", 0.1273, 0.0079, 0.1606], ["La", "2i", 0.2813, 0.6463, 0.4536], ["Y", "2i", 0.0351, 0.5123, 0.1846], ["Y", "2i", 0.2507, 0.1382, 0.5316], ["Y", "2i", 0.4254, 0.7029, 0.8395], ["Mg", "2i", 0.3882, 0.2117, 0.8557]], "relaxed_in": "r²SCAN", "starting_structure": "a calculated one from the Alexandria database"}, "values": {"plasma_frequency_eV": 1.85, "rms_fermi_velocity_1e5_m_per_s": 1.9, "resistivity_times_mean_free_path_1e-16_ohm_m2": 30.1, "lowest_plasma_frequency_eV": 1.59, "highest_plasma_frequency_eV": 1.99, "resistivity_times_mean_free_path_along_best_axis_1e-16_ohm_m2": 26.4, "resistivity_times_mean_free_path_along_worst_axis_1e-16_ohm_m2": 38.0}, "ground_state": {"method": "r²SCAN", "program": "dft", "energy_above_hull_meV_per_atom": 58, "magnetic_order": "none"}, "notes_on_the_results": {"notes": ["The plasma frequency is 1.99 eV at 10° from c, 1.93 at 25° from [110] and 1.59 at 14° from [1−10], with a root mean square of 1.85. On their own k-mesh, these sums have 1.19 states per eV and atom at the Fermi level.", "The resistivity times λ is 26.4 × 10⁻¹⁶ Ω m² at 18° from [011], 28.1 at 20° from [11−1] and 38.0 at 20° from [1−10], with a harmonic mean of 30.1."]}, "run_times": {"this_property": ["r²SCAN single point with band energies, 8 runs (12 atoms, 120 k-points): from 21 s (bands at 106 k-points) to 61 s (bands at 1,065 k-points) on 16 vCPUs, summing to 5.6 min.", "BoltzTraP2, band interpolation and Boltzmann transport, 4 runs (12 atoms): from 3 s (9 bands, 106 irreducible k-points) to 25 s (11 bands, 2,129 irreducible k-points) on 4 vCPUs (AMD EPYC), summing to 36 s.", "Together these used 92 vCPU-minutes."]}}